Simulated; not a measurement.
{"formula": "LaYTe3", "space_group": "Cmcm", "property": "point defect", "of": {"defect": "interstitial Y"}, "method": {"name": "r²SCAN+rVV10 supercell at one k-point, searched from several starting structures in PBEsol, corrected for its size, and set against HSE06's band edges", "program": "VASP 6.6.1, with our DFT code for the band edges and the permittivity, and pydefect 0.10.1 for the correction"}, "notes": ["Charges from +3 to +1 were calculated, in a supercell of 50 atoms whose images lie 10.9 Å apart. There, at one mean-value k-point, away from Γ, VASP relaxed six defect structures with PBEsol, and then, with r²SCAN+rVV10, the best at each charge that the defect held. A relaxation stops, often at its first step in the second functional, once it is predicted to gain under 4 meV more in the first or 8 meV in the second, and that gain is counted. One that runs out of steps may have up to 50 meV left. The size correction (after Kumagai and Oba) uses a static permittivity of 17 to 20 by axis.", "Only its likeliest places were calculated, so a lower one may have been missed. Only the nearest neighbours are listed, so longer bonds may be left out.", "The remaining notes are on the crystal's structure and ground state.", "With spin–orbit coupling a gap in r²SCAN+rVV10 is usually too narrow, so it needn't be nearer the real one than the gap without."], "caution": "The crystal's structure or ground state is in some doubt; see the notes after the results.", "values": {"host_band_gap_eV": 0.57, "stable_charges": [3, 2, 1, 0], "further_charges_may_be_stable": true, "transition_levels": [{"charges": "+3/+2", "above_valence_band_eV": 0.37, "below_conduction_band_eV": 0.2, "kind": "shallow donor"}, {"charges": "+2/+1", "above_valence_band_eV": 0.48, "below_conduction_band_eV": 0.09, "kind": "shallow donor"}, {"charges": "+1/0", "above_valence_band_eV": 0.55, "below_conduction_band_eV": 0.02, "kind": "shallow donor"}], "formation_energy_with_fermi_level_at_valence_band_top_eV": {"+3": 0.15, "+2": 0.52, "+1": 1.0, "0": 1.55}, "formation_energy_with_fermi_level_in_mid_gap_eV": 1.0, "growth_for_these_energies": {"favours_the_defect": "most", "chemical_potentials_from_elements_at_0_K_eV": {"Y": -1.62}, "in_equilibrium_with": ["solid Y₂Te₃ from the Materials Project", "solid Y₃Te₄ (structure by analogy)"]}, "opposite_growth": {"chemical_potentials_from_elements_at_0_K_eV": {"Y": -3.56}, "in_equilibrium_with": ["solid Y₂Te₃ from the Materials Project", "solid La₃YTe₆ (structure by analogy)", "solid La₆Te₁₁ from our own calculations"], "adds_to_formation_energy_eV": 1.93}}, "structure": {"cell": {"a": 4.362, "b": 14.216, "c": 10.85}, "sites": [["La", "4c", 0, 0.25, 0.25], ["Y", "4a", 0, 0, 0], ["Te", "4c", 0, 0.9134, 0.25], ["Te", "8f", 0, 0.3549, 0.562]], "relaxed_in": "r²SCAN+rVV10", "starting_structure": "a calculated one from the Alexandria database"}, "ground_state": {"method": "r²SCAN+rVV10", "program": "our DFT code", "energy_above_hull_meV_per_atom": 5, "magnetic_order": "none"}, "notes_on_the_results": {"notes": ["Aligned by the mean electrostatic potential, HSE06's valence-band top lies 0.19 eV below r²SCAN+rVV10's, and its conduction-band bottom 0.07 eV above r²SCAN+rVV10's, whose gap is 0.31 eV with the supercell's settings. These values leave out spin–orbit coupling, which narrows the ground state's gap by 0.17 eV. Unless it is said below, a deep level stays put while those edges move, so its depth changes by that edge's shift.", "The level (+3/+2) is shallow: no deeper state of its electron was found by a search that began in PBEsol, and a hydrogen-like model with a calculated band mass of 0.58 free-electron masses binds it by roughly 0.2 eV. The level (+2/+1) is shallow: no deeper state of its electron was found by a search that began in PBEsol, and a hydrogen-like model with a calculated band mass of 0.58 free-electron masses binds it by roughly 0.088 eV. The level (+1/0) is shallow: no supercell had that charge, and a hydrogen-like model with a calculated band mass of 0.58 free-electron masses binds it by roughly 0.022 eV.", "At a charge of +3, it has 4 Te at 2.81 to 2.89 Å.", "These energies put the crystal 5 meV per atom above its competing phases of other formulas, which is within the functional's error, so it is taken as level with them, which narrows the chemical potentials' range or fixes them. From its element at 0 K, whatever else that would form, it costs 1.62 eV less.", "Much of the conduction-band bottom lies on La, whose 4f levels r²SCAN+rVV10 misplaces, so the defect's levels are less sure than usual. No run was made at a charge of 0, so a deeper state there isn't ruled out. No run was made at a negative charge, since the search stops where PBEsol shows no level of the defect's own for more electrons, so such a state isn't ruled out.", "The remaining notes are on the crystal's structure and ground state.", "In r²SCAN+rVV10, a gap as narrow as this crystal's is often half the real one, or less."], "on_the_method": {"known_error": "This sort of defect wasn't checked systematically, but donors' levels deeper than 0.1 eV were 0.4 eV from measured ones on average, and anion vacancies' 0.6 eV; formation energies were 0.5 eV off for Schottky and Frenkel pairs, nearly all in halides, and a like calculation of neutral oxygen vacancies was 0.8 eV off."}}, "run_times": {"this_property": ["Our DFT code, r²SCAN single point, 2 runs (10 atoms): 12 s (48 k-points) and 18 s (108 k-points) on 4 vCPUs (AMD EPYC).", "Our DFT code, r²SCAN single point with band energies (10 atoms, 80 k-points, bands at 102 k-points): 14 s on 16 vCPUs (AMD EPYC).", "Our DFT code, r²SCAN single point with band energies (10 atoms, 80 k-points, bands at 19 k-points): 16 s on 4 vCPUs (AMD EPYC).", "Our DFT code, HSE06 single point with band energies (10 atoms, 48 k-points, bands at 1 k-point): 4.0 min on 16 vCPUs (AMD EPYC).", "Our DFT code, r²SCAN single point with band energies (10 atoms, 81 k-points, bands at 4 k-points): 12 s on 4 vCPUs (AMD EPYC).", "Our DFT code, r²SCAN DFPT Γ-point phonons, permittivity and Born charges with their ground state (10 atoms, 108 k-points, further k-points of its own for the field's response): 1.9 min on 16 vCPUs (AMD EPYC).", "pydefect, finite-size charge corrections, 7 runs: 2 to 3 s each on 4 vCPUs (AMD EPYC), summing to 19 s.", "Its runs, timed or not, include those on the perfect crystal, and any on an element, but not those behind its hull of competing phases."]}}